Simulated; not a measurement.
{"series": "Al on Ta's site in different crystals", "what_changes": "the host, in order of its band gap", "about": "These values are gathered from the members' own records, and the series may have further members that aren't given here. A pair of members is compared in the methods that have both. The methods disagree on it if two put it in opposite orders, each by more than any stated margin, and it's otherwise too close to tell if one is within that margin. Signs are counted likewise. A percentage is null where the mean size is within the margin. Agreement between methods doesn't show that they're right.", "quantities": [{"quantity": "the acceptor level, at which it turns negative, in eV above the valence-band top", "methods_and_checks": ["Each member is one guest atom in a supercell at one k-point, corrected for the cell's size, and usually by a larger cell in r²SCAN, which in narrow gaps has four. With VASP its structures were searched for in PBEsol and relaxed in r²SCAN, with rVV10 where that is named. The hybrids HSE06 and DD-RSH-CAM, in our DFT code, start mainly from those and from each other's, and r²SCAN's levels are set against HSE06's band edges, so the three aren't independent. Spin–orbit coupling is left out. Where an element has several sites, members may be on different ones. A value that isn't settled is left out, and the members' own records have further doubts. On 104 measured levels r²SCAN was 14% of the gap off on average, which passed our mark. It missed on 3d metals on a site and in Ge. On 105 measured levels HSE06 was 13% of the gap off on average, which passed our mark. It missed on 3d metals on a site, on interstitials and in Ge. On 98 measured levels DD-RSH-CAM was 16% of the gap off on average, which passed our mark. It missed on 3d metals on a site, on interstitials, in Ge, on single acceptors, on interstitial hydrogen and on 3d metals. The tests of the method as it's run here weren't blind: the calculation, and our rules for which values count, were refined after results on those cases had been seen, though nothing was fitted to them. In earlier blind tests against measurement, all three passed our mark on hydrogen and missed it on single donors, and r²SCAN passed it on 3d metals and missed it on single acceptors. A level in the gap is never negative, so the tally of signs says nothing here."], "members": [{"member": "Ta3N5 (Cmcm)", "note": "It is (+2/−2) in each method.", "r²SCAN": 0.97, "HSE06": 1.14, "DD-RSH-CAM": 1.23}, {"member": "SrBi2Ta2O9 (Cmc2_1)", "note": "It is (0/−2) in r²SCAN. It isn't settled in HSE06 and DD-RSH-CAM.", "r²SCAN": 1.11}, {"member": "Ta2O5 (C2/c)", "note": "In DD-RSH-CAM a state came from a start with a further trapped hole, which r²SCAN wasn't given.", "r²SCAN": 0.9, "HSE06": 1.18, "DD-RSH-CAM": 1.8}], "agreement": {"margin": 0.05, "all methods": {"on_each_member's_sign": {"agree": 2, "disagree": 0}, "on_each_pair's_order": {"agree": 0, "disagree": 1}}, "HSE06 against r²SCAN": {"on_each_member's_sign": {"agree": 2, "disagree": 0}, "on_each_pair's_order": {"agree": 0, "disagree": 0, "too_close_to_tell": 1}, "mean_difference": 0.225, "mean_absolute_difference_as_percent_of_the_mean_size": 24.1, "mean_absolute_difference_in_changes_between_members_as_percent_of_their_mean_size": 157.1}, "DD-RSH-CAM against r²SCAN": {"on_each_member's_sign": {"agree": 2, "disagree": 0}, "on_each_pair's_order": {"agree": 0, "disagree": 1}, "mean_difference": 0.58, "mean_absolute_difference_as_percent_of_the_mean_size": 62.0, "mean_absolute_difference_in_changes_between_members_as_percent_of_their_mean_size": 914.3}}}, {"quantity": "formation energy from the elements at 0 K, with the Fermi level in mid-gap, in eV", "methods_and_checks": ["The guest comes from its element at 0 K, and any atom that it replaces returns to its own, so no compound limits their chemical potentials. The Fermi level is in the middle of HSE06's gap, and each method has its own lowest charge there. The elements have r²SCAN's structures and magnetic orders in each method, but for weak moments and moves worth under 0.05 eV, and any change that r²SCAN found in a larger supercell is added in each. Unless it's noted otherwise, the r²SCAN and rev-vdW-DF2 values are VASP's, shifted by our DFT code's difference from it on single points in r²SCAN. The HSE06 value comes from the same code and supercells as its levels, with no dispersion forces. The rev-vdW-DF2 value comes from single points in VASP on r²SCAN's structures and spins, at each charge within 0.5 eV of the lowest in r²SCAN. HSE06's and rev-vdW-DF2's formation energies haven't been checked against measurements."], "members": [{"member": "Ta3N5 (Cmcm)", "note": "The charge in mid-gap is −2 in r²SCAN, +2 in HSE06, −2 in rev-vdW-DF2. HSE06's value rests on elemental Ta, and a hybrid is poorly suited to a metal with partly filled d bands.", "r²SCAN": 2.68, "HSE06": 2.91, "rev-vdW-DF2": 2.27}, {"member": "SrBi2Ta2O9 (Cmc2_1)", "note": "HSE06's value rests on elemental Ta, and a hybrid is poorly suited to a metal with partly filled d bands.", "r²SCAN": 3.14, "HSE06": 3.22, "rev-vdW-DF2": 2.79}, {"member": "Ta2O5 (C2/c)", "note": "HSE06's value rests on elemental Ta, and a hybrid is poorly suited to a metal with partly filled d bands. In DD-RSH-CAM a state came from a start with a further trapped hole, which r²SCAN wasn't given.", "r²SCAN": 2.82, "HSE06": 2.92, "rev-vdW-DF2": 2.51}, {"member": "LiTaO3 (R3c)", "note": "HSE06's value rests on elemental Ta, and a hybrid is poorly suited to a metal with partly filled d bands.", "r²SCAN": 2.81, "HSE06": 2.99, "rev-vdW-DF2": 2.49}], "agreement": {"margin": 0.1, "all methods": {"on_each_member's_sign": {"agree": 4, "disagree": 0}, "on_each_pair's_order": {"agree": 3, "disagree": 0, "too_close_to_tell": 3}}, "HSE06 against r²SCAN": {"on_each_member's_sign": {"agree": 4, "disagree": 0}, "on_each_pair's_order": {"agree": 3, "disagree": 0, "too_close_to_tell": 3}, "mean_difference": 0.148, "mean_absolute_difference_as_percent_of_the_mean_size": 5.2, "mean_absolute_difference_in_changes_between_members_as_percent_of_their_mean_size": 38.1}, "rev-vdW-DF2 against r²SCAN": {"on_each_member's_sign": {"agree": 4, "disagree": 0}, "on_each_pair's_order": {"agree": 5, "disagree": 0, "too_close_to_tell": 1}, "mean_difference": -0.348, "mean_absolute_difference_as_percent_of_the_mean_size": 12.1, "mean_absolute_difference_in_changes_between_members_as_percent_of_their_mean_size": 23.7}}}]}